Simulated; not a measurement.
{"fragment": "MoCp", "formula": "MoC5H5", "abbreviations": {"Cp": "cyclopentadienyl, C5H5"}, "face": "Mo₅Si₃(110)", "about": "Part of a network of reactions for the thermal atomic layer deposition of Mo5Si3 on itself. The slab was cut from the crystal at rev-vdW-DF2's lattice (a = 9.661, c = 4.905 Å), and is 6.8 Å thick, with its lowest 39% of atoms held and Si outermost. In rev-vdW-DF2 it had the lowest surface energy of 18 endings of 3 low-index faces that aren't polar, each in its smallest cell, at chemical potentials midway between those of the film's equilibria with its two neighbouring solids. In rev-vdW-DF2's tests of this slab with Cl, CO and an adatom, a finer k-mesh than the energies' moved an energy of adsorption by up to 0.01 eV (0.7%), a wider cell (where the site was the same) by 0.010 eV (0.5%), and more held layers by 0.11 eV (5.8%), where the percentages are of those energies' mean size.", "method": "Plane-wave PAW DFT. rev-vdW-DF2 made the structures and vibrations, from starts that learned potentials proposed, and r²SCAN+rVV10, optB88-vdW and RPBE are single points on those structures. optB88-vdW is close kin to rev-vdW-DF2, so their agreement shows little, and RPBE has no dispersion, so it binds large fragments too weakly. A star marks what is adsorbed. Each fragment is alone in its cell on a clean face, where a film that grows is crowded and rough. Energies are electronic, with no zero-point energy unless they say so. The slab is Mo30Si24, with its lowest 21 atoms held, in a cell of 1.01 nm² by 22.5 Å, with a dipole correction. Its k-mesh is 2×2 shifted for structures and 3×3 for energies, which are extrapolated from a Gaussian smearing of 0.2 eV. Each energy had a search for lower electronic states. rev-vdW-DF2's also tested for a magnet, and the other methods have spin only where it found one. Free molecules and solids were relaxed in rev-vdW-DF2 too, in cells and meshes of their own, and each method has one cutoff for them and the slab. Atoms count as bonded within 1.22 times the sum of their covalent radii plus 0.1 Å, and hollows of different stacking aren't told apart. Wavenumbers are with the slab held still, so by the reduced mass the stretch of a bond to one of its atoms is too low, by up to about half where that atom is much the lighter.", "search": "The learned potential PET-MAD relaxed 112 starts, which were made by docking it at random sites. It then tried 96 changes to the lowest. Another learned potential relaxed 144 more starts. DFT relaxed 3 of the proposed structures.", "known_errors": ["Against 9 binding energies of H, O and small molecules on Ru, Rh and Ir, derived from measurements, the mean absolute error was 0.33 eV (29% of the mean size) in rev-vdW-DF2, 0.49 (43%) in r²SCAN+rVV10, 0.33 (29%) in optB88-vdW and 0.29 (25%) in RPBE. In rev-vdW-DF2, all of them were too strong. RPBE's error is mostly that of NH₃ and two alkanes, which it binds too weakly or not at all. In rev-vdW-DF2, 7 differences between them of over 0.2 eV (0.61 on average) were 25% off, and 100% had the right sign. So rev-vdW-DF2 missed our pass mark (0.2 eV and 25%, with differences under 50% off and 85% right in sign). Trends between faces are barely tested. No measured case had a halogen, a precursor or a large ligand, or was on Mo or a compound.", "In all 26 whole reactions that were checked against tabulated enthalpies (of metal halides, carbonyls and RuO₄), all four methods put the way from the gaseous precursor to the film too far uphill, by a mean 1.6 to 1.9 eV a molecule (47% to 57% of the mean size). Their spread doesn't show this error, and how it's shared among the steps is unknown.", "A random 75 early fragments were searched again, about three times as hard and from another seed. In rev-vdW-DF2 that found a state over 0.1 eV lower (3% of a mean formation energy) in 6 of them, by at most 0.8 eV. The larger ones among them had had about 50 to 65 starts on PET-MAD, where later ones have 112."], "first_starts_that_became_something_else_on_PET-MAD": {"MoH(cyclo[CCHCHCHCH])*": 5, "Mo(cyclo[CCHCHCHCH])* + H*": 1}, "formation_energy_eV": {"reaction": "Mo(solid) + 5 CH4(g) → Mo(Cp)* + 7.5 H2(g)", "rev-vdW-DF2": 4.21, "r²SCAN+rVV10": 4.78, "optB88-vdW": 4.22, "RPBE": 5.44, "range": "1.23 eV, 26% of their mean size (0.57 eV without RPBE)", "signs": "agree"}, "in_rev-vdW-DF2": {"bonded": "Mo to 3 Mo and 3 Si", "bonds_to_the_slab_Å": {"Mo1–Si(s)": [2.41, 2.45, 2.45], "Mo1–Mo(s)": [2.95, 3.1, 3.1]}, "own_bonds_Å": {"Mo1–C2": 2.33, "Mo1–C4": 2.31, "C2–C4": 1.43, "Mo1–C6": 2.32, "C4–C6": 1.43, "Mo1–C8": 2.34, "C6–C8": 1.43, "Mo1–C10": 2.34, "C2–C10": 1.43, "C8–C10": 1.43}, "bader_charge_e": 0.24, "bader_charges_e": {"Mo1": 0.56, "C2": -0.13, "C4": -0.13, "C6": -0.13, "C8": -0.12, "C10": -0.12}, "work_function_eV": {"clean": 4.92, "with_it": 4.37}, "d_band_centre_of_the_bonded_atoms_when_clean_eV": -0.35, "largest_move_of_a_slab_atom_Å": 0.12, "wavenumbers_cm-1": "55 63 72 149 159 207 350 358 359 585 587 785 791 808 814 816 873 880 991 991 1042 1044 1101 1241 1343 1346 1404 1406 3118 3140 3148 3153 3160", "structure_Å": "Mo1 0.00 0.00 0.84; C2 -1.46 0.12 2.64; H3 -2.45 0.56 2.54; C4 -1.13 -1.25 2.42; H5 -1.82 -2.04 2.13; C6 0.27 -1.42 2.66; H7 0.83 -2.34 2.57; C8 0.81 -0.14 3.02; H9 1.84 0.06 3.28; C10 -0.26 0.81 3.01; H11 -0.18 1.86 3.26; Mo(s) 0.60 0.64 -1.98; Si(s) -1.09 -1.18 -0.96; Mo(s) -1.94 1.55 -1.01; Mo(s) 1.70 -1.82 -1.01; Si(s) 2.26 0.60 0.09; Si(s) 0.44 2.30 0.09"}, "run_times": ["a search for a fragment's poses with the learned potential PET-MAD (65 atoms): 369 s on 16 vCPUs (Intel Xeon).", "relaxations with a learned potential, and not DFT (65 atoms): 23 s on one shared H100.", "rev-vdW-DF2 relaxation of a slab, 4 runs (54 to 65 atoms): 20 to 383 s each on 16 vCPUs (AMD EPYC, Intel Xeon).", "rev-vdW-DF2 single point on a slab, with a search for lower electronic states, 3 runs (54 to 65 atoms): 14 to 193 s each on 16 vCPUs (AMD EPYC, Intel Xeon).", "r²SCAN+rVV10 single point on a slab, with a search for lower electronic states, 2 runs (54 to 65 atoms): 93 to 105 s each on 16 vCPUs (AMD EPYC, Intel Xeon).", "optB88-vdW single point on a slab, with a search for lower electronic states, 2 runs (54 to 65 atoms): 19 to 63 s each on 16 vCPUs (AMD EPYC).", "RPBE single point on a slab, with a search for lower electronic states, 2 runs (54 to 65 atoms): 16 to 29 s each on 16 vCPUs (AMD EPYC).", "rev-vdW-DF2 force constants of an adsorbate by finite differences in the DFT code, 2 runs (65 atoms): 881 to 1,058 s each on 16 vCPUs (Intel Xeon)."]}